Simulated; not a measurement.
{"formula": "Ag2W2O7", "space_group": "P-1", "property": "surface energy and band edges", "of": {"face": "(0 1 0)", "termination": "half a plane of O, with O at 0.27 Å beneath it as cut"}, "method": {"name": "r²SCAN on a slab, with HSE06 for the band edges that are marked so", "program": "dft", "known_error": "In our tests on ten faces, ionisation energies were on average 0.4 eV off in HSE06 and 0.8 in r²SCAN, and up to 1.1 and 1.7 too low (MgO), and seven faces' affinities 0.3 and 0.4 eV off on average, and up to 0.9 and 1.2; the surface energy is untested."}, "notes": ["The cut leaves half of one plane on each side, and a face that ends in a whole plane can have very different values.", "The slab is bare and stoichiometric. A learned potential (PET-OMat) chose its cut and starting positions, from which r²SCAN relaxed it, with its middle held. A reconstruction may have been missed.", "The values leave out spin–orbit coupling.", "The remaining notes are on the crystal's structure and ground state.", "r²SCAN puts Cu's and Ag's filled d levels too high, so such a compound's gap is typically 0.8 to 1.5 eV too narrow, and can close."], "caution": "The crystal's structure or ground state is in some doubt; see the notes after the results.", "values": {"surface_energy_J_per_m2": 0.3, "ionisation_energy_eV": 7.55, "electron_affinity_eV": 5.73, "ionisation_energy_hse06_eV": 8.32, "electron_affinity_hse06_eV": 5.46, "gap_at_face_eV": 1.81, "tensile_surface_stress_averaged_over_directions_N_per_m": 1.0, "outer_atoms_move_out_from_slab_middle_A": {"O": 0.0}}, "structure": {"cell": {"a": 6.014, "b": 7.084, "c": 7.605, "alpha": 72.55, "beta": 85.53, "gamma": 76.52}, "sites": [["Ag", "2i", 0.2212, 0.2132, 0.2452], ["Ag", "2i", 0.2237, 0.835, 0.539], ["W", "2i", 0.2321, 0.2465, 0.7239], ["W", "2i", 0.2254, 0.7906, 0.046], ["O", "2i", 0.0733, 0.7865, 0.2954], ["O", "2i", 0.1075, 0.1426, 1.0018], ["O", "2i", 0.1654, 0.5052, 0.6983], ["O", "2i", 0.2771, 0.5361, 0.0686], ["O", "2i", 0.2987, 0.9016, 0.8046], ["O", "2i", 0.3424, 0.2271, 0.5051], ["O", "2i", 0.482, 0.816, 0.1536]], "relaxed_in": "r²SCAN", "starting_structure": "a measured one from the Crystallography Open Database", "slab": {"atoms": 66, "thickness_A": 19.8, "surface_cell": {"a": 6.01, "b": 7.6, "gamma": 94.5}}}, "ground_state": {"method": "r²SCAN", "program": "dft", "energy_above_hull_meV_per_atom": 0, "magnetic_order": "none"}, "notes_on_the_results": {"notes": ["The cut breaks 8.8 Ag–O (2.37 to 2.38 Å) bonds per nm², besides 4.4 Ag–O (2.79 Å) contacts, for the two new faces together.", "The remaining notes are on the crystal's structure and ground state.", "The crystal's relaxation moved far from the starting structure."]}, "run_times": {"this_property": ["The learned potential PET-OMat, first guess at the structure, which DFT may not use (22 atoms): 18 s on 4 vCPUs (AMD EPYC).", "The learned potential PET-OMat, screening and relaxations of candidate slabs, 4 runs: from 3.7 min (at most 128 atoms, 1 face) to 21 min (at most 128 atoms, 15 faces) on 16 vCPUs, summing to 38 min.", "r²SCAN relaxation in a fixed cell (44 atoms, 9 k-points, cell with vacuum, 7 steps): 2.3 min on 4 vCPUs (Intel Xeon Platinum 8488C).", "r²SCAN single point, 3 runs: from 12 s (22 atoms, 48 k-points) to 48 s (44 atoms, 12 k-points, cell with vacuum) on 4 vCPUs, summing to 78 s.", "r²SCAN relaxation in a fixed cell, 7 runs (cell with vacuum): from 23 s (44 atoms, 9 k-points, 8 steps) to 59 s (66 atoms, 9 k-points, 9 steps) on 16 vCPUs (AMD EPYC), summing to 4.4 min.", "r²SCAN single point, 7 runs (cell with vacuum): from 17 s (44 atoms, 9 k-points) to 37 s (66 atoms, 12 k-points) on 16 vCPUs (AMD EPYC), summing to 3.0 min.", "r²SCAN single point, 5 runs: from 17 s (22 atoms, 45 k-points) to 33 s (44 atoms, 4 k-points, cell with vacuum) on 4 vCPUs (AMD EPYC), summing to 2.3 min.", "r²SCAN single point with band energies, 4 runs (66 atoms, bands at 20 k-points, cell with vacuum): from 40 s (9 k-points) to 58 s (12 k-points) on 16 vCPUs (AMD EPYC), summing to 3.5 min.", "r²SCAN single point with band energies, 2 runs (22 atoms, bands at 1 k-point): 15 s (30 k-points) and 17 s (36 k-points) on 4 vCPUs (AMD EPYC).", "HSE06 single point with band energies (22 atoms, 36 k-points, bands at 1 k-point): 48 s on 16 vCPUs (AMD EPYC).", "HSE06 single point, 4 runs (44 atoms, 4 k-points, cell with vacuum): 49 to 57 s each on 16 vCPUs (AMD EPYC), summing to 3.5 min.", "Together these used 15 vCPU-hours.", "These runs were for 4 cuts of its faces together."]}}